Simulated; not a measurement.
{"formula": "Pd2AuGa8", "space_group": "C2/m", "property": "orbital make-up of the electronic states", "method": {"name": "r²SCAN, with Löwdin's projections of the states", "program": "our DFT code", "known_error": "In our tests on 61 crystals, our DFT code and VASP agreed within 0.05 eV on a centre and 1 point on a share nine times in ten, but another choice of orbitals often changes a share by 10 to 60% of itself, and typically moves a centre by 0.1 eV, or by 0.3 for an early metal's d and 0.7 for a metal's p."}, "notes": ["Our DFT code projects the states on free atoms' orbitals, made orthogonal by Löwdin's method, and our own script averages over energy, so counts and shares are approximate.", "A shell's centre is the mean energy of the middle 80% of its filled states, over all its element's atoms, and its marks are the means around their 10% and 90% points. Its count includes its share of the bonds, so a formally empty shell has one too.", "Energies are from the Fermi level, and states are counted down to −12 eV, or −17 for Ga 4s and Ga 4p. A shell may have gaps between its marks, so its centre is a mean and needn't be a level. Weight in a distant band can pull a mark far out, and the centre too.", "Densities of states are of both spins, and are converged to about 5%, except beside narrow peaks and in dips. Those at the Fermi level are averaged over about 0.1 eV, so beside a steep edge they take in its tail.", "The rest of the states lies in shells that aren't named, such as most elements' outer s, or in no orbital, as between the atoms. Most metals' empty p shells aren't projected on, so their neighbours' counts and shares take in part of that weight.", "These states are calculated without spin–orbit coupling, which would split Au 5d."], "values": {"filled_shells": {"Pd 4d": {"electrons_per_atom": 9.2, "centre_eV": -4.09, "lower_mark_eV": -5.7, "upper_mark_eV": -2.5}, "Au 5d": {"electrons_per_atom": 9.5, "centre_eV": -5.37, "lower_mark_eV": -6.9, "upper_mark_eV": -3.7}, "Ga 4s": {"electrons_per_atom": 1.1, "centre_eV": -6.36, "lower_mark_eV": -10.3, "upper_mark_eV": -1.5}, "Ga 4p": {"electrons_per_atom": 2.0, "centre_eV": -4.39, "lower_mark_eV": -9.2, "upper_mark_eV": -0.9}}, "states_at_the_fermi_level_per_eV_per_atom": 0.18, "mean_states_per_eV_per_atom_in_ranges_from_the_fermi_level": {"−1.5 to 0 eV": 0.3, "−0.3 to 0 eV": 0.18, "0 to 0.3 eV": 0.18, "0 to 1.5 eV": 0.31}, "shares_at_the_fermi_level_percent": {"Ga 4p": 54, "Ga 4s": 26, "Pd 4d": 12, "Au 5d": 3, "the rest": 5}, "states_at_the_fermi_level_per_eV_per_atom_of_its_element": {"Pd 4d": 0.12, "Au 5d": 0.062, "Ga 4s": 0.062, "Ga 4p": 0.13}}, "structure": {"cell": {"a": 6.963, "b": 14.873, "c": 4.8, "beta": 133.28}, "sites": [["Pd", "4g", 0, 0.3426, 0], ["Au", "2a", 0, 0, 0], ["Ga", "4h", 0, 0.0997, 0.5], ["Ga", "4i", 0.4538, 0, 0.7045], ["Ga", "8j", 0.2489, 0.3134, 0.755]], "relaxed_in": "r²SCAN", "starting_structure": "a calculated one from the Alexandria database"}, "ground_state": {"method": "r²SCAN", "program": "our DFT code", "energy_above_hull_meV_per_atom": 74, "magnetic_order": "none"}, "notes_on_the_results": {"notes": ["Within 1.5 eV of the Fermi level the density of states, per eV and atom and averaged over about 0.1 eV, is highest (0.41) at −1.35 eV. Within 1.5 eV of the Fermi level it is lowest (0.18) at +0.15 eV."]}, "run_times": {"this_property": ["Our DFT code, r²SCAN single point with density of states (11 atoms, 8×8×8 k-mesh, 15×15×15 k-mesh for the density of states): 54 s on 16 vCPUs (AMD EPYC)."]}}